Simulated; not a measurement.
{"material": "amorphous Mg₀.₇Ga₀.₃O₁.₁₅ on 3C-SiC", "family": "amorphous insulators on silicon, germanium and other cubic channels", "design": {"channel": "3C-SiC", "host": "Mg", "guest": "Ga", "share": 0.3, "nitrogen": 0}, "what": "one periodic stack of amorphous Mg₀.₇Ga₀.₃O₁.₁₅ and 3C-SiC(001), with two interfaces", "formula": "Ga14Mg33C60O74Si70", "method": "A stack is periodic, with two abrupt interfaces on 3C-SiC(001), and has no native oxide, interlayer, hydrogen or fixed charge. Both of the channel's faces end in Si. The insulator has just enough extra anions to take the electrons of the faces' cut bonds. The insulator was melted and quenched between the faces by the learned potential PET-MAD, with every mass set to 25 u, under restraints that keep the channel whole, its back bonds free of anions, the anions apart and the film unpolarised. Then r²SCAN relaxed it for up to about eight steps at one k-point, with the channel's inner planes held, and lined up the two sides by the potentials at their atoms. The insulator's edges are medians over 6 cells of the glass alone, which PET-MAD quenched and r²SCAN relaxed. They are from PBE0 with 1/ε∞ of exact exchange, in one snapshot of PET-MAD's zero-point and 300 K vibrations. The channel's edges are HSE06's at r²SCAN's lattice, with the valence edge raised as spin–orbit coupling raises r²SCAN's. The code is our DFT code, but for the channel's lattice and spin–orbit shift and the glass's ε∞, which are VASP's.", "check_against_measurements": {"summary": "This method failed its check, against internal photoemission from one group on 12 channels and photoemission from seven groups on silicon. Between channels, a change in the insulator's conduction edge over the channel's valence edge was 0.68 eV off (root mean square), where 0.5 was allowed and predicting no change gives 0.70. A change of insulator was 0.69 eV off for electrons, against 0.64, and 0.87 for holes, against 0.92. Without silica, both were about twice as far off as predicting no change. Against internal photoemission, the conduction edges of insulators other than silica lay 0.5 eV too low on silicon, on average, and 0.5 eV too high on germanium. Barriers for holes were 0.7 eV too high on average, and Al₂O₃'s and HfO₂'s on silicon 0.9 to 2.3 eV too high. Nine of the alloy channels weren't compared, SiGe among them. The channel's gap, which the barrier for electrons subtracts, is unchecked, as are the density, the permittivity and the bonds.", "properties": {}}, "caveats": ["The potential feels no long-range field, and it sets where the ions near the interface end up, and so the interface's dipole. Melting eight pairs again in r²SCAN moved their mean barriers by up to 0.7 eV, and the standard errors leave that out.", "A stack has a gap if r²SCAN gives it over 0.3 eV at its one k-point. The others are averaged in, and the mean is unsound if they are the majority.", "By our own rule, a cell is partly crystallised if its cations' strongest Bragg peak is over half a perfect crystal's. Glassy ones have 0.15 to 0.4 of it, and some lie between.", "The hybrid's gaps of these glasses can miss those of real films by about 2 eV either way. Silica's is 9.9 eV against a measured 8.9 (Afanas'ev and Stesmans, 2000)."], "this_stack": {"electron_barrier_ev": 2.451, "hole_barrier_ev": 0.671, "r2scan_gap_at_one_k_point_ev": 1.797}, "mean_of_all_stacks": {"electron_barrier_ev": 2.11, "hole_barrier_ev": 1.013, "percent_with_a_gap": 100.0}, "partly_crystallised": false, "strongest_bragg_peak_of_the_cations": 0.253, "mean_atom_of_the_channel_faces": {"bonds_to_insulator_anions": 2.0, "bonds_to_insulator_cations": 0.0, "bonds_along_the_face": 0.0, "share_with_under_four_bonds": 0.0}, "largest_force_left_ev_angstrom": 0.084, "quench_ps": 14.4, "structure_from_learned_potential": {"lattice_angstrom": [[8.708, 4.354, 0.0], [-4.354, 8.708, 0.0], [0.0, 0.0, 31.165]], "sites_fractional": [["Si", 0.9843, 0.0002, 0.4126], ["Si", 0.2686, 0.0974, 0.4244], ["Si", 0.1739, 0.4041, 0.4242], ["Si", 0.5239, 0.4914, 0.4261], ["Si", 0.4294, 0.7958, 0.4228], ["Si", 0.7093, 0.9036, 0.4119], ["Si", 0.6254, 0.1951, 0.4241], ["Si", 0.8991, 0.3037, 0.413], ["Si", 0.8024, 0.6034, 0.4127], ["Si", 0.0767, 0.7093, 0.4226], ["C", 0.2433, 0.2531, 0.3883], ["C", 0.3481, 0.9479, 0.3902], ["C", 0.4557, 0.6414, 0.3876], ["C", 0.5525, 0.3425, 0.3885], ["C", 0.6527, 0.0545, 0.3826], ["C", 0.7531, 0.7516, 0.3801], ["C", 0.8499, 0.4531, 0.3806], ["C", 0.9448, 0.1518, 0.3805], ["C", 0.043, 0.8496, 0.3826], ["C", 0.1445, 0.5574, 0.3879], ["Si", 0.1012, 0.2015, 0.3487], ["Si", 0.2011, 0.8979, 0.3504], ["Si", 0.3003, 0.5995, 0.352], ["Si", 0.3986, 0.2991, 0.3522], ["Si", 0.4968, 0.0023, 0.3505], ["Si", 0.5978, 0.6973, 0.3485], ["Si", 0.6964, 0.398, 0.3488], ["Si", 0.7975, 0.101, 0.3466], ["Si", 0.9009, 0.7997, 0.3463], ["Si", 0.0029, 0.503, 0.3484], ["C", 0.15, 0.05, 0.3143], ["C", 0.45, 0.15, 0.3143], ["C", 0.35, 0.45, 0.3143], ["C", 0.65, 0.55, 0.3143], ["C", 0.55, 0.85, 0.3143], ["C", 0.85, 0.95, 0.3143], ["C", 0.75, 0.25, 0.3143], ["C", 0.05, 0.35, 0.3143], ["C", 0.95, 0.65, 0.3143], ["C", 0.25, 0.75, 0.3143], ["Si", 0.0, 0.0, 0.2794], ["Si", 0.3, 0.1, 0.2794], ["Si", 0.2, 0.4, 0.2794], ["Si", 0.5, 0.5, 0.2794], ["Si", 0.4, 0.8, 0.2794], ["Si", 0.7, 0.9, 0.2794], ["Si", 0.6, 0.2, 0.2794], ["Si", 0.9, 0.3, 0.2794], ["Si", 0.8, 0.6, 0.2794], ["Si", 0.1, 0.7, 0.2794], ["C", 0.25, 0.25, 0.2445], ["C", 0.35, 0.95, 0.2445], ["C", 0.45, 0.65, 0.2445], ["C", 0.55, 0.35, 0.2445], ["C", 0.65, 0.05, 0.2445], ["C", 0.75, 0.75, 0.2445], ["C", 0.85, 0.45, 0.2445], ["C", 0.95, 0.15, 0.2445], ["C", 0.05, 0.85, 0.2445], ["C", 0.15, 0.55, 0.2445], ["Si", 0.1, 0.2, 0.2096], ["Si", 0.2, 0.9, 0.2096], ["Si", 0.3, 0.6, 0.2096], ["Si", 0.4, 0.3, 0.2096], ["Si", 0.5, 1.0, 0.2096], ["Si", 0.6, 0.7, 0.2096], ["Si", 0.7, 0.4, 0.2096], ["Si", 0.8, 0.1, 0.2096], ["Si", 0.9, 0.8, 0.2096], ["Si", 1.0, 0.5, 0.2096], ["C", 0.15, 0.05, 0.1746], ["C", 0.45, 0.15, 0.1746], ["C", 0.35, 0.45, 0.1746], ["C", 0.65, 0.55, 0.1746], ["C", 0.55, 0.85, 0.1746], ["C", 0.85, 0.95, 0.1746], ["C", 0.75, 0.25, 0.1746], ["C", 0.05, 0.35, 0.1746], ["C", 0.95, 0.65, 0.1746], ["C", 0.25, 0.75, 0.1746], ["Si", 0.0, 0.0, 0.1397], ["Si", 0.3, 0.1, 0.1397], ["Si", 0.2, 0.4, 0.1397], ["Si", 0.5, 0.5, 0.1397], ["Si", 0.4, 0.8, 0.1397], ["Si", 0.7, 0.9, 0.1397], ["Si", 0.6, 0.2, 0.1397], ["Si", 0.9, 0.3, 0.1397], ["Si", 0.8, 0.6, 0.1397], ["Si", 0.1, 0.7, 0.1397], ["C", 0.25, 0.25, 0.1048], ["C", 0.35, 0.95, 0.1048], ["C", 0.45, 0.65, 0.1048], ["C", 0.55, 0.35, 0.1048], ["C", 0.65, 0.05, 0.1048], ["C", 0.75, 0.75, 0.1048], ["C", 0.85, 0.45, 0.1048], ["C", 0.95, 0.15, 0.1048], ["C", 0.05, 0.85, 0.1048], ["C", 0.15, 0.55, 0.1048], ["Si", 0.1014, 0.1963, 0.0706], ["Si", 0.2013, 0.8969, 0.0705], ["Si", 0.3005, 0.5989, 0.0701], ["Si", 0.3999, 0.3012, 0.0704], ["Si", 0.4985, 0.0025, 0.0707], ["Si", 0.5995, 0.703, 0.07], ["Si", 0.7035, 0.404, 0.0686], ["Si", 0.8012, 0.102, 0.0708], ["Si", 0.8981, 0.7976, 0.0698], ["Si", 0.9958, 0.4973, 0.0682], ["C", 0.153, 0.0452, 0.0356], ["C", 0.4498, 0.1531, 0.035], ["C", 0.3515, 0.4499, 0.0339], ["C", 0.6504, 0.5575, 0.0331], ["C", 0.5473, 0.8554, 0.0354], ["C", 0.8502, 0.9516, 0.0369], ["C", 0.7559, 0.2517, 0.0337], ["C", 0.0515, 0.3425, 0.0347], ["C", 0.941, 0.647, 0.0311], ["C", 0.2496, 0.7463, 0.0345], ["Si", 0.0046, 0.9838, 0.0029], ["Si", 0.3003, 0.0986, 0.0013], ["Si", 0.2004, 0.3948, 0.0017], ["Si", 0.5014, 0.5049, 0.0004], ["Si", 0.3995, 0.8015, 0.001], ["Si", 0.6954, 0.9216, 0.0033], ["Si", 0.6003, 0.2066, 0.0025], ["Si", 0.9154, 0.2713, 0.9979], ["Si", 0.778, 0.6329, 0.9926], ["Si", 0.0986, 0.6937, 0.0012], ["Mg", 0.0966, 0.8209, 0.7356], ["Ga", 0.2276, 0.2819, 0.7003], ["O", 0.8872, 0.6315, 0.6351], ["O", 0.122, 0.1652, 0.5405], ["O", 0.4957, 0.4299, 0.4735], ["O", 0.4368, 0.5051, 0.6866], ["Mg", 0.7452, 0.9347, 0.7426], ["O", 0.9194, 0.9037, 0.5252], ["O", 0.9165, 0.4863, 0.7269], ["O", 0.9237, 0.6247, 0.8767], ["O", 0.2421, 0.452, 0.4679], ["O", 0.2397, 0.0966, 0.6339], ["Mg", 0.5974, 0.4193, 0.8143], ["Mg", 0.8302, 0.6551, 0.7538], ["Mg", 0.3735, 0.5363, 0.7505], ["O", 0.4276, 0.5258, 0.8118], ["O", 0.5931, 0.4592, 0.8792], ["O", 0.8125, 0.1129, 0.7227], ["Ga", 0.9184, 0.7144, 0.518], ["Ga", 0.1159, 0.5259, 0.583], ["O", 0.2505, 0.2481, 0.9763], ["Mg", 0.9625, 0.2452, 0.5709], ["O", 0.617, 0.4169, 0.5678], ["Mg", 0.9367, 0.9072, 0.8281], ["O", 0.5696, 0.1661, 0.6389], ["O", 0.1101, 0.0471, 0.4436], ["Mg", 0.6629, 0.4527, 0.5083], ["Mg", 0.8625, 0.9928, 0.5809], ["Ga", 0.8936, 0.1887, 0.8396], ["O", 0.3292, 0.1338, 0.4701], ["Mg", 0.5532, 0.6882, 0.6832], ["O", 0.3909, 0.7381, 0.4687], ["Ga", 0.424, 0.047, 0.6559], ["Mg", 0.5412, 0.3292, 0.6833], ["O", 0.8862, 0.3399, 0.8741], ["O", 0.1027, 0.1434, 0.7099], ["O", 0.4484, 0.8871, 0.687], ["O", 0.7371, 0.7624, 0.707], ["O", 0.9274, 0.6504, 0.4447], ["Mg", 0.4594, 0.1594, 0.7668], ["O", 0.4491, 0.6524, 0.9756], ["O", 0.4237, 0.931, 0.6056], ["O", 0.1966, 0.5338, 0.8852], ["O", 0.9542, 0.4284, 0.5916], ["Ga", 0.2254, 0.9897, 0.82], ["O", 0.5586, 0.3539, 0.9747], ["O", 0.8878, 0.2932, 0.788], ["O", 0.273, 0.4429, 0.5618], ["O", 0.0511, 0.0861, 0.8173], ["O", 0.9021, 0.3663, 0.957], ["Ga", 0.0922, 0.5007, 0.7494], ["Ga", 0.3127, 0.7941, 0.5834], ["O", 0.784, 0.1566, 0.5515], ["Mg", 0.2947, 0.3073, 0.5145], ["O", 0.4146, 0.6827, 0.547], ["O", 0.7692, 0.2684, 0.4434], ["Ga", 0.8542, 0.792, 0.6605], ["Mg", 0.9331, 0.4495, 0.6613], ["Mg", 0.2518, 0.5748, 0.6695], ["O", 0.1929, 0.6453, 0.7255], ["O", 0.2193, 0.6644, 0.6151], ["Mg", 0.5822, 0.9773, 0.8358], ["Mg", 0.561, 0.7425, 0.5073], ["O", 0.0532, 0.841, 0.9766], ["Mg", 0.731, 0.3854, 0.9188], ["O", 0.1427, 0.5411, 0.9754], ["Mg", 0.2569, 0.6294, 0.5032], ["O", 0.3506, 0.9506, 0.9766], ["Ga", 0.2653, 0.0931, 0.5749], ["Ga", 0.4238, 0.8755, 0.7446], ["O", 0.0749, 0.637, 0.5354], ["Mg", 0.5603, 0.6809, 0.8069], ["Mg", 0.8899, 0.4795, 0.8259], ["O", 0.9444, 0.1226, 0.6232], ["O", 0.6097, 0.9167, 0.5329], ["Mg", 0.0149, 0.4731, 0.9133], ["O", 0.138, 0.7763, 0.4647], ["O", 0.1261, 0.8445, 0.8471], ["O", 0.2334, 0.3752, 0.7528], ["O", 0.9156, 0.8449, 0.769], ["O", 0.5859, 0.6567, 0.6193], ["O", 0.8442, 0.9566, 0.4413], ["O", 0.7569, 0.9195, 0.6273], ["Mg", 0.3906, 0.5061, 0.8712], ["O", 0.7824, 0.0394, 0.8425], ["O", 0.0443, 0.5781, 0.8011], ["Mg", 0.599, 0.22, 0.5774], ["O", 0.5848, 0.851, 0.4418], ["O", 0.7522, 0.5671, 0.946], ["O", 0.4172, 0.1792, 0.5512], ["O", 0.743, 0.792, 0.9747], ["O", 0.0269, 0.3433, 0.4428], ["O", 0.3895, 0.0782, 0.8269], ["Mg", 0.1059, 0.9747, 0.5057], ["Mg", 0.4577, 0.0347, 0.5091], ["O", 0.7495, 0.6353, 0.5267], ["O", 0.5663, 0.9789, 0.7702], ["Mg", 0.4522, 0.5283, 0.5854], ["O", 0.2484, 0.9241, 0.5446], ["O", 0.1399, 0.4084, 0.6659], ["O", 0.6476, 0.0638, 0.9763], ["O", 0.6033, 0.7902, 0.8562], ["O", 0.9587, 0.1201, 0.976], ["O", 0.5929, 0.1162, 0.4681], ["Mg", 0.7159, 0.6567, 0.8871], ["Ga", 0.0718, 0.0511, 0.66], ["O", 0.0202, 0.8787, 0.6782], ["Mg", 0.7496, 0.0302, 0.5034], ["Mg", 0.9863, 0.1315, 0.7578], ["Mg", 0.5984, 0.8438, 0.5951], ["O", 0.7288, 0.5677, 0.801], ["O", 0.7511, 0.3402, 0.6778], ["Mg", 0.7654, 0.1325, 0.659], ["Mg", 0.7514, 0.5535, 0.5942], ["Ga", 0.7781, 0.3089, 0.737], ["O", 0.6742, 0.5621, 0.4431], ["Ga", 0.1021, 0.6587, 0.8521], ["O", 0.4915, 0.7027, 0.7493], ["O", 0.2499, 0.9212, 0.764], ["O", 0.3957, 0.1877, 0.7041], ["O", 0.5979, 0.3105, 0.7604]]}, "structure_after_r2scan": {"lattice_angstrom": [[8.708, 4.354, 0.0], [-4.354, 8.708, 0.0], [0.0, 0.0, 31.165]], "sites_fractional": [["Si", 0.9883, 0.0001, 0.4136], ["Si", 0.2729, 0.0968, 0.4242], ["Si", 0.1808, 0.4024, 0.4213], ["Si", 0.5226, 0.49, 0.4285], ["Si", 0.4301, 0.7915, 0.4228], ["Si", 0.7106, 0.9045, 0.4121], ["Si", 0.6296, 0.1943, 0.426], ["Si", 0.9036, 0.306, 0.4139], ["Si", 0.8033, 0.6047, 0.4133], ["Si", 0.0814, 0.7071, 0.4216], ["C", 0.2444, 0.2502, 0.3871], ["C", 0.3492, 0.9467, 0.3902], ["C", 0.456, 0.6401, 0.3869], ["C", 0.5527, 0.3417, 0.3899], ["C", 0.6545, 0.0558, 0.3829], ["C", 0.7543, 0.752, 0.3802], ["C", 0.8509, 0.4536, 0.3811], ["C", 0.947, 0.1524, 0.3814], ["C", 0.0443, 0.8499, 0.3826], ["C", 0.1456, 0.5564, 0.3863], ["Si", 0.1015, 0.2009, 0.3489], ["Si", 0.2019, 0.8981, 0.3507], ["Si", 0.3015, 0.5996, 0.3517], ["Si", 0.4, 0.2986, 0.3526], ["Si", 0.498, 0.0022, 0.3511], ["Si", 0.5985, 0.6971, 0.349], ["Si", 0.6967, 0.398, 0.3498], ["Si", 0.799, 0.1018, 0.3473], ["Si", 0.9016, 0.8, 0.3467], ["Si", 0.0026, 0.5031, 0.3484], ["C", 0.15, 0.05, 0.3143], ["C", 0.45, 0.15, 0.3143], ["C", 0.35, 0.45, 0.3143], ["C", 0.65, 0.55, 0.3143], ["C", 0.55, 0.85, 0.3143], ["C", 0.85, 0.95, 0.3143], ["C", 0.75, 0.25, 0.3143], ["C", 0.05, 0.35, 0.3143], ["C", 0.95, 0.65, 0.3143], ["C", 0.25, 0.75, 0.3143], ["Si", 0.0, 0.0, 0.2794], ["Si", 0.3, 0.1, 0.2794], ["Si", 0.2, 0.4, 0.2794], ["Si", 0.5, 0.5, 0.2794], ["Si", 0.4, 0.8, 0.2794], ["Si", 0.7, 0.9, 0.2794], ["Si", 0.6, 0.2, 0.2794], ["Si", 0.9, 0.3, 0.2794], ["Si", 0.8, 0.6, 0.2794], ["Si", 0.1, 0.7, 0.2794], ["C", 0.25, 0.25, 0.2445], ["C", 0.35, 0.95, 0.2445], ["C", 0.45, 0.65, 0.2445], ["C", 0.55, 0.35, 0.2445], ["C", 0.65, 0.05, 0.2445], ["C", 0.75, 0.75, 0.2445], ["C", 0.85, 0.45, 0.2445], ["C", 0.95, 0.15, 0.2445], ["C", 0.05, 0.85, 0.2445], ["C", 0.15, 0.55, 0.2445], ["Si", 0.1, 0.2, 0.2096], ["Si", 0.2, 0.9, 0.2096], ["Si", 0.3, 0.6, 0.2096], ["Si", 0.4, 0.3, 0.2096], ["Si", 0.5, 1.0, 0.2096], ["Si", 0.6, 0.7, 0.2096], ["Si", 0.7, 0.4, 0.2096], ["Si", 0.8, 0.1, 0.2096], ["Si", 0.9, 0.8, 0.2096], ["Si", 1.0, 0.5, 0.2096], ["C", 0.15, 0.05, 0.1746], ["C", 0.45, 0.15, 0.1746], ["C", 0.35, 0.45, 0.1746], ["C", 0.65, 0.55, 0.1746], ["C", 0.55, 0.85, 0.1746], ["C", 0.85, 0.95, 0.1746], ["C", 0.75, 0.25, 0.1746], ["C", 0.05, 0.35, 0.1746], ["C", 0.95, 0.65, 0.1746], ["C", 0.25, 0.75, 0.1746], ["Si", 0.0, 0.0, 0.1397], ["Si", 0.3, 0.1, 0.1397], ["Si", 0.2, 0.4, 0.1397], ["Si", 0.5, 0.5, 0.1397], ["Si", 0.4, 0.8, 0.1397], ["Si", 0.7, 0.9, 0.1397], ["Si", 0.6, 0.2, 0.1397], ["Si", 0.9, 0.3, 0.1397], ["Si", 0.8, 0.6, 0.1397], ["Si", 0.1, 0.7, 0.1397], ["C", 0.25, 0.25, 0.1048], ["C", 0.35, 0.95, 0.1048], ["C", 0.45, 0.65, 0.1048], ["C", 0.55, 0.35, 0.1048], ["C", 0.65, 0.05, 0.1048], ["C", 0.75, 0.75, 0.1048], ["C", 0.85, 0.45, 0.1048], ["C", 0.95, 0.15, 0.1048], ["C", 0.05, 0.85, 0.1048], ["C", 0.15, 0.55, 0.1048], ["Si", 0.1012, 0.1968, 0.0704], ["Si", 0.2011, 0.8973, 0.0702], ["Si", 0.3001, 0.5992, 0.0699], ["Si", 0.3998, 0.3009, 0.0701], ["Si", 0.4987, 0.002, 0.0703], ["Si", 0.5998, 0.7027, 0.0696], ["Si", 0.7034, 0.4037, 0.0683], ["Si", 0.8012, 0.1018, 0.0703], ["Si", 0.8977, 0.7972, 0.0693], ["Si", 0.9958, 0.4973, 0.068], ["C", 0.1525, 0.0455, 0.0357], ["C", 0.4495, 0.1524, 0.0352], ["C", 0.3507, 0.4502, 0.0344], ["C", 0.6502, 0.5568, 0.0329], ["C", 0.5482, 0.8546, 0.0351], ["C", 0.8498, 0.9508, 0.0365], ["C", 0.7555, 0.2517, 0.0336], ["C", 0.0513, 0.343, 0.0349], ["C", 0.9404, 0.6463, 0.0307], ["C", 0.249, 0.7468, 0.0346], ["Si", 0.0044, 0.985, 0.0028], ["Si", 0.3003, 0.0983, 0.0014], ["Si", 0.2008, 0.3945, 0.0021], ["Si", 0.4999, 0.5045, 0.0005], ["Si", 0.3991, 0.8015, 0.001], ["Si", 0.6957, 0.9203, 0.0026], ["Si", 0.5995, 0.2067, 0.0023], ["Si", 0.9151, 0.2733, 0.9978], ["Si", 0.7767, 0.6288, 0.9918], ["Si", 0.0983, 0.6941, 0.001], ["Mg", 0.1205, 0.8196, 0.735], ["Ga", 0.2507, 0.2803, 0.7013], ["O", 0.9092, 0.6235, 0.6359], ["O", 0.1021, 0.109, 0.5483], ["O", 0.5154, 0.4186, 0.4765], ["O", 0.4578, 0.5036, 0.6868], ["Mg", 0.7705, 0.9321, 0.7417], ["O", 0.9309, 0.8874, 0.5238], ["O", 0.9389, 0.4824, 0.7278], ["O", 0.9509, 0.6297, 0.8807], ["O", 0.2719, 0.4492, 0.4607], ["O", 0.2608, 0.0829, 0.6325], ["Mg", 0.618, 0.4061, 0.8127], ["Mg", 0.8443, 0.651, 0.7528], ["Mg", 0.3981, 0.5351, 0.7508], ["O", 0.4498, 0.5195, 0.8125], ["O", 0.591, 0.3837, 0.8756], ["O", 0.8375, 0.1112, 0.7226], ["Ga", 0.929, 0.7004, 0.5184], ["Ga", 0.1393, 0.5196, 0.5805], ["O", 0.2503, 0.2477, 0.9768], ["Mg", 0.9724, 0.2427, 0.5725], ["O", 0.6318, 0.4042, 0.5702], ["Mg", 0.9659, 0.9037, 0.8273], ["O", 0.5906, 0.1561, 0.6399], ["O", 0.1165, 0.0441, 0.4444], ["Mg", 0.6848, 0.4331, 0.5111], ["Mg", 0.9129, 0.9945, 0.5795], ["Ga", 0.9193, 0.1863, 0.8399], ["O", 0.3419, 0.1359, 0.4685], ["Mg", 0.5745, 0.6872, 0.6823], ["O", 0.404, 0.7208, 0.4679], ["Ga", 0.4437, 0.0374, 0.6552], ["Mg", 0.5627, 0.3256, 0.6843], ["O", 0.9136, 0.3395, 0.8743], ["O", 0.1284, 0.1397, 0.711], ["O", 0.4659, 0.8799, 0.6877], ["O", 0.7594, 0.7625, 0.7054], ["O", 0.932, 0.6507, 0.4443], ["Mg", 0.4832, 0.1538, 0.7653], ["O", 0.4484, 0.6529, 0.9765], ["O", 0.4534, 0.9201, 0.6053], ["O", 0.2162, 0.5154, 0.8856], ["O", 0.977, 0.4268, 0.59], ["Ga", 0.2515, 0.9856, 0.8201], ["O", 0.5535, 0.3537, 0.9765], ["O", 0.9066, 0.2892, 0.7887], ["O", 0.2891, 0.4359, 0.5542], ["O", 0.0773, 0.083, 0.8173], ["O", 0.9041, 0.3701, 0.9572], ["Ga", 0.114, 0.4999, 0.751], ["Ga", 0.3464, 0.787, 0.5809], ["O", 0.7986, 0.1491, 0.5523], ["Mg", 0.3584, 0.3149, 0.5075], ["O", 0.4375, 0.6672, 0.5452], ["O", 0.7738, 0.2722, 0.4445], ["Ga", 0.8796, 0.7881, 0.6592], ["Mg", 0.958, 0.4436, 0.6615], ["Mg", 0.2721, 0.5733, 0.6695], ["O", 0.2137, 0.6425, 0.726], ["O", 0.2516, 0.6513, 0.6121], ["Mg", 0.6102, 0.9796, 0.8355], ["Mg", 0.5795, 0.7264, 0.5053], ["O", 0.0521, 0.8416, 0.9767], ["Mg", 0.7442, 0.3826, 0.9138], ["O", 0.1447, 0.5415, 0.9759], ["Mg", 0.2749, 0.6145, 0.5033], ["O", 0.3499, 0.9504, 0.977], ["Ga", 0.2747, 0.0843, 0.573], ["Ga", 0.4499, 0.8698, 0.7456], ["O", 0.0927, 0.6339, 0.5339], ["Mg", 0.5831, 0.6735, 0.8111], ["Mg", 0.9104, 0.4773, 0.8262], ["O", 0.963, 0.131, 0.6268], ["O", 0.6225, 0.9017, 0.5304], ["Mg", 0.0334, 0.4651, 0.913], ["O", 0.1534, 0.7698, 0.4625], ["O", 0.1542, 0.8389, 0.8482], ["O", 0.2549, 0.374, 0.7536], ["O", 0.9383, 0.8392, 0.7689], ["O", 0.6072, 0.6532, 0.6186], ["O", 0.8468, 0.9554, 0.4414], ["O", 0.7938, 0.9121, 0.6227], ["Mg", 0.4002, 0.4538, 0.8676], ["O", 0.8121, 0.0345, 0.8442], ["O", 0.0689, 0.5717, 0.8037], ["Mg", 0.6126, 0.2062, 0.5786], ["O", 0.5828, 0.8538, 0.4406], ["O", 0.748, 0.5658, 0.9445], ["O", 0.4285, 0.1713, 0.5503], ["O", 0.7443, 0.791, 0.9732], ["O", 0.0347, 0.3484, 0.4426], ["O", 0.4143, 0.0763, 0.8268], ["Mg", 0.1216, 0.9446, 0.5056], ["Mg", 0.4649, 0.0177, 0.5094], ["O", 0.7651, 0.6165, 0.5268], ["O", 0.5927, 0.9774, 0.7698], ["Mg", 0.4706, 0.522, 0.5864], ["O", 0.2885, 0.9163, 0.5392], ["O", 0.1639, 0.4039, 0.6654], ["O", 0.6473, 0.0629, 0.9767], ["O", 0.6364, 0.7933, 0.8578], ["O", 0.9586, 0.1216, 0.9762], ["O", 0.6031, 0.1144, 0.4702], ["Mg", 0.7635, 0.7018, 0.8952], ["Ga", 0.093, 0.0515, 0.6607], ["O", 0.0436, 0.8764, 0.6777], ["Mg", 0.7618, 0.0199, 0.5055], ["Mg", 0.0095, 0.1316, 0.7582], ["Mg", 0.631, 0.8392, 0.5931], ["O", 0.7489, 0.5594, 0.8017], ["O", 0.7725, 0.3392, 0.6769], ["Mg", 0.7869, 0.1316, 0.6589], ["Mg", 0.7689, 0.5438, 0.5964], ["Ga", 0.8015, 0.3069, 0.7362], ["O", 0.6727, 0.5678, 0.4432], ["Ga", 0.1306, 0.6524, 0.854], ["O", 0.5205, 0.6991, 0.7518], ["O", 0.2751, 0.915, 0.7648], ["O", 0.4161, 0.1831, 0.7036], ["O", 0.6183, 0.3076, 0.7571]]}, "definitions": "The barrier for holes is the channel's valence edge less the insulator's, and that for electrons is the insulator's conduction edge less the channel's. By our own rule, the glass's valence edge passes over one filled level for every 20 anions, which in oxides usually puts it 0.2 to 0.7 eV under the highest, and with nitrogen can put it further. Its conduction edge passes over up to as many empty levels that are spread over fewer than ten atoms.", "run_times": ["r²SCAN and HSE06 on the channel's crystal in our DFT code (8 atoms): 9 s on 16 vCPUs (AMD EPYC).", "melt, quench and vibrations of the glass with PET-MAD, 6 runs (129 atoms): 2,548 to 2,621 s each on 4 vCPUs (AMD EPYC).", "r²SCAN relaxation of the glass in our DFT code, 6 runs (129 atoms): 105 to 604 s each on 16 vCPUs (AMD EPYC, Intel Xeon).", "levels of the glass in our DFT code, once with HSE06 and twice with dielectric-dependent PBE0, 6 runs (129 atoms): 422 to 652 s each on 16 vCPUs (AMD EPYC, Intel Xeon).", "melt and quench of the insulator on the channel with PET-MAD, 10 runs (251 atoms): 547 to 1,607 s each on 16 vCPUs (AMD EPYC, Intel Xeon).", "r²SCAN relaxation of the stack in our DFT code, 10 runs (251 atoms): 83 to 375 s each on 16 vCPUs (AMD EPYC, Intel Xeon)."]}